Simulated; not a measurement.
{"material": "A free film of monoclinic (P2₁/c) ZrO2 with (-111) faces, 5 layers of cations thick, at its crystal's own lattice, with 5 × (H2O taken up) on each face of the cell", "series": ["A free film of monoclinic (P2₁/c) ZrO2 with (-111) faces, 5 layers of cations thick, at its crystal's own lattice, with both faces ended alike. What changes is the ending.", "A free film of a compound in the phase monoclinic (P2₁/c) with (-111) faces, 5 layers of cations thick, at its crystal's own lattice, with 5 × (H2O taken up) on each face of the cell. What changes is the compound.", "A free film of monoclinic (P2₁/c) ZrO2 with (-111) faces, 5 layers of cations thick, at its crystal's own lattice, with n × (H2O taken up) on each face of the cell. What changes is the number n.", "A free film of ZrO2 with faces that come from the fluorite cube's {111}, 5 layers of cations thick, at its crystal's own lattice, with 5 × (H2O taken up) on each face of the cell. What changes is the phase and its face."], "method": "Plane-wave PAW DFT in VASP 6.6.1, with static nuclei and a 600 eV cutoff, on a neutral periodic film of Zr20O50H20 with 14 Å of vacuum and a dipole correction. It was cut from the crystal's r²SCAN+rVV10 structure (indexed on a cell of 5.130, 5.234 and 5.291 Å at 90.0°, 99.1° and 90.0°), with a face of 6.760 × 7.328 Å at 63.6°. Energies are on a 1×2 k-mesh that is shifted off Γ. Levels are on a 2×2 one with Γ, which can miss a band's edge, and so are HSE06's energies, as differences from r²SCAN+rVV10's. One-shot HSE06 is HSE06's energy and levels on r²SCAN+rVV10's orbitals, without self-consistency. There is no vibrational energy, substrate or electrode. The learned potential PET-MAD, with an electrostatic term of ours, relaxed 1053 arrangements of a face on 1 cut of the crystal, with the inside held, and then 48 whole films. It also relaxed 14 starts made from the forms that like films take at another thickness or strain, in a smaller cell or in a like compound. With steps from PET-MAD, r²SCAN+rVV10 relaxed 4 structures, and this is the lowest that keeps the phase. The others ended +0.05, +0.09 and +0.13 eV from it. No larger cell was searched, and no other phase unless this film or a like one fell into it. Every atom was free, with no symmetry. The other functionals' values are single points on that structure and on its crystal's. By our own marks, a film keeps its phase if at most a twentieth of its middle layers' bonds break, as few are new, and as vectors they lie within 0.42 Å of the crystal's on average. A bond that moves by over 1.2 Å counts as broken.", "known_errors": ["r²SCAN+rVV10's adsorption energies of water, with no vibrations, against 10 heats measured on oxides' powders: 39% off on average (our mark is 25%), and 10 are too large in size; the changes between them are 59% off (mark 50%), and 26 of 33 go the right way. This missed our marks.", "r²SCAN+rVV10's adsorption energies of water and ammonia, with no vibrations, against 6 from thermal desorption off single faces of TiO2 and MgO: 24% off on average (our mark is 25%), and 5 are too large in size; the changes between them are 40% off (mark 50%), and 6 of 6 go the right way. This met our marks.", "r²SCAN+rVV10's surface energies with water, against 7 measured on powders: 62% off on average (our mark is 25%), and 0 are too large in size; the changes between them are 92% off (mark 50%), and 13 of 17 go the right way. This missed our marks.", "The crystals' ionisation energies in HSE06, one-shot or self-consistent, against 9 from photoemission on oxides and GaN: 7% off on average (our mark is 10%), and 3 are too large in size; the changes between them are 71% off (mark 50%), and 24 of 27 go the right way. This missed our marks.", "A search with twice the effort, from another seed, found a lower form, by over 0.02 J/m², in 3 of 34 films with an ending or moved ions that keep their phase. The largest gain was 0.09 J/m², or 8% of their mean surface energy.", "The records give the forms so found, but a film with no such start may have missed as much.", "With hydrogen on the faces, the levels depend on which of several nearly tied arrangements is lowest. In 33 of our first 94 watered films with several forms, those within 0.1 eV of each other differed by over 0.5 eV in the vacuum's step, and by up to 1.9 eV, or 30% of an ionisation energy.", "In PBEsol, Quantum ESPRESSO's energies for each area differ from VASP's by 1.1% on average, in 82 of our bare films.", "On average over the 319 of our bare ZrO2 films that had both, one-shot HSE06 differs from self-consistent HSE06 by 0.2% in the energy for each area, +0.05 eV (+0.6%) in the ionisation energy and +0.12 eV (+2.4%) in the gap."], "doubts": ["Some of these results are doubtful; see the notes after them."], "thickness_at_the_crystal's_density_nm": 1.58, "r²SCAN+rVV10_phase": "Of the 50 bonds that its middle has as cut, it has broken 0, and it has made 0 new. As vectors they lie 0.03 Å from the crystal's. The coordination there is 6.7. So it keeps its phase.", "energies": {"about": "The film's energy over that of its crystal and the gases, for the area of its two faces, so it's their mean. The cell takes up 10 H2O, as free molecules at 0 K.", "surface_energy_J_per_m2": {"r²SCAN+rVV10": -0.697, "r²SCAN": -0.684, "PBEsol": -0.823, "LDA": -1.263, "one-shot HSE06": -0.529}, "the_compound's_usual_phase": "monoclinic (P2₁/c)", "the_film's_energy_over_that_phase's_crystal_and_the_gases_meV_per_cation": {"r²SCAN+rVV10": -193.1, "r²SCAN": -189.6, "PBEsol": -227.9, "LDA": -349.9, "one-shot HSE06": -146.7}, "coverage": "11.27 × (H2O taken up) per nm²", "energy_of_the_change_from_the_bare_film_eV": {"for": "each (H2O taken up)", "r²SCAN+rVV10": -1.141, "r²SCAN": -1.011, "PBEsol": -1.055, "LDA": -1.417, "one-shot HSE06": -0.871, "methods_agree_on_the_sign": "yes"}}, "r²SCAN+rVV10_stress": {"about": "The film's stress beyond its crystal's, as the mean of its two faces. It's positive where a face would shrink, and x is along the cell's first axis.", "surface_stress_N_per_m": {"xx": 0.93, "yy": 0.95, "xy": 0.13}}, "levels_eV": {"the_top's_vacuum_over_the_bottom's": {"r²SCAN+rVV10": 0.0, "r²SCAN": 0.0, "PBEsol": 0.0, "LDA": 0.0}, "about_the_edges": "Against the vacuum beside each face. The film's own edges are its last filled and first empty levels, wherever in the film they lie. The crystal's edges are those of the bulk, placed by the mean potential at the middle layers' cations, so they leave out surface states and confinement.", "the_film's_own_edges": {"r²SCAN+rVV10": {"top": {"ionisation_energy": 5.75, "electron_affinity": 1.53}, "bottom": {"ionisation_energy": 5.76, "electron_affinity": 1.53}, "gap": 4.23}, "one-shot HSE06": {"top": {"ionisation_energy": 6.48, "electron_affinity": 1.09}, "bottom": {"ionisation_energy": 6.49, "electron_affinity": 1.09}, "gap": 5.4}}, "the_crystal's_edges": {"r²SCAN+rVV10": {"top": {"ionisation_energy": 5.76, "electron_affinity": 1.61}, "bottom": {"ionisation_energy": 5.76, "electron_affinity": 1.61}, "gap": 4.15}, "one-shot HSE06": {"top": {"ionisation_energy": 6.49, "electron_affinity": 1.18}, "bottom": {"ionisation_energy": 6.49, "electron_affinity": 1.18}, "gap": 5.31}}, "change_in_the_crystal's_ionisation_energy_from_the_bare_film_as_the_faces'_mean": {"r²SCAN+rVV10": -1.4, "one-shot HSE06": -1.4, "methods_agree_on_the_sign": "yes"}}, "r²SCAN+rVV10_structure": {"about": "Coordinations are Hoppe's effective ones, with their weighted bond lengths. An anion's charge is Bader's, with its hydrogens'. A face's anions are those down to 1.2 Å under its outer layer of cations.", "space_group_within_0.05_A": "P-1", "its_cut_leaves_two_like_faces": true, "the_crystal": {"coordination": 6.7, "bond_A": 2.143, "bader_charge_e": 2.68, "anions": ["4 O on 3 cations at 2.10 Å, -1.31 e", "4 O on 4 cations at 2.21 Å, -1.36 e"]}, "layers_of_cations_from_the_top": {"coordination": [6.7, 6.7, 6.7, 6.7, 6.7], "bond_A": [2.15, 2.141, 2.143, 2.141, 2.15], "bader_charge_e": [2.68, 2.67, 2.68, 2.67, 2.68]}, "spacings_between_them_A": [3.157, 3.17, 3.17, 3.157], "their_changes_from_the_crystal's_percent": [-0.1, 0.3, 0.3, -0.1], "each_face's_anions_and_any_foreign_ones_inside": {"top": ["4 O on 3 cations at 2.13 Å, -1.32 e", "2 O on 4 cations at 2.19 Å, -1.35 e", "1 OH on 1 cation at 2.18 Å, -0.69 e", "1 OH on 2 cations at 2.23 Å, -0.70 e", "2 OH2 on 0 cations, -0.00 e", "2 OH2 on 1 cation at 2.33 Å, -0.01 e"], "bottom": ["4 O on 3 cations at 2.13 Å, -1.31 e", "2 O on 4 cations at 2.19 Å, -1.35 e", "1 OH on 1 cation at 2.18 Å, -0.69 e", "1 OH on 2 cations at 2.23 Å, -0.70 e", "2 OH2 on 0 cations, -0.00 e", "2 OH2 on 1 cation at 2.33 Å, -0.02 e"]}, "cell_A": [[6.76, 0.0, 0.0], [3.255, 6.566, 0.0], [0.0, 0.0, 36.1]], "fractional_positions": {"H": "0.2083 0.4194 0.8060; 0.8626 0.4692 0.7731; 0.2711 0.3112 0.7669; 0.0916 0.6319 0.7574; 0.6012 0.0958 0.7572; 0.5429 0.6913 0.7483; 0.7477 0.3809 0.7464; 0.4344 0.9377 0.7416; 0.1925 0.7714 0.7407; 0.8848 0.0703 0.7241; 0.8311 0.8260 0.2759; 0.5233 0.1255 0.2593; 0.2812 0.9592 0.2584; 0.9687 0.5158 0.2534; 0.1730 0.2056 0.2516; 0.1147 0.8009 0.2428; 0.6243 0.2651 0.2426; 0.4450 0.5858 0.2331; 0.8539 0.4277 0.2267; 0.5077 0.4776 0.1940", "O": "0.1482 0.4222 0.7817; 0.7167 0.4872 0.7655; 0.4627 0.1449 0.7442; 0.0605 0.7460 0.7399; 0.4201 0.8100 0.7350; 0.8047 0.2042 0.7132; 0.1446 0.3571 0.6959; 0.7044 0.8719 0.6883; 0.4051 0.5206 0.6843; 0.1232 0.8977 0.6731; 0.7952 0.5355 0.6557; 0.3513 0.0709 0.6504; 0.7123 0.1919 0.6417; 0.0923 0.6060 0.6228; 0.4513 0.7229 0.6122; 0.0118 0.2433 0.6056; 0.6927 0.8916 0.5926; 0.4152 0.2689 0.5822; 0.0981 0.9149 0.5692; 0.6568 0.4396 0.5640; 0.0181 0.5581 0.5534; 0.3968 0.9675 0.5342; 0.7539 0.0906 0.5240; 0.3145 0.6125 0.5187; 0.9964 0.2604 0.5055; 0.7199 0.6357 0.4945; 0.4017 0.2835 0.4813; 0.9621 0.8055 0.4760; 0.3192 0.9284 0.4658; 0.6979 0.3381 0.4466; 0.0591 0.4565 0.4360; 0.6177 0.9811 0.4308; 0.3006 0.6272 0.4177; 0.0232 0.0046 0.4074; 0.7040 0.6528 0.3944; 0.2646 0.1734 0.3878; 0.6237 0.2902 0.3772; 0.0034 0.7045 0.3582; 0.3645 0.8254 0.3496; 0.9206 0.3608 0.3442; 0.5927 0.9987 0.3269; 0.3108 0.3758 0.3157; 0.0115 0.0244 0.3117; 0.5712 0.5392 0.3040; 0.9112 0.6920 0.2868; 0.2955 0.0869 0.2649; 0.6553 0.1509 0.2601; 0.2531 0.7518 0.2558; 0.9999 0.4098 0.2343; 0.5680 0.4748 0.2182", "Zr": "0.5002 0.2103 0.6862; 0.0295 0.6599 0.6785; 0.4779 0.7582 0.6716; 0.0007 0.2086 0.6647; 0.8133 0.5817 0.5971; 0.3377 0.0293 0.5894; 0.7695 0.1320 0.5863; 0.2963 0.5793 0.5784; 0.1141 0.9500 0.5096; 0.6406 0.3970 0.5023; 0.0758 0.4990 0.4976; 0.6016 0.9462 0.4904; 0.4198 0.3168 0.4216; 0.9462 0.7641 0.4137; 0.3780 0.8669 0.4106; 0.9025 0.3146 0.4028; 0.7150 0.6878 0.3353; 0.2379 0.1382 0.3284; 0.6865 0.2364 0.3215; 0.2156 0.6859 0.3137"}}, "notes_on_the_results": {"doubts": ["Some of its molecules are on no cation, and can turn at little cost, so its levels and the vacuum's step are those of just one of many nearly tied arrangements."]}, "run_times": ["a crystal's r²SCAN+rVV10 relaxation in VASP, with steps from PET-MAD (12 atoms): 274 s on 16 vCPUs (AMD EPYC).", "a search of the faces with the learned potential PET-MAD, 5 runs (60 to 90 atoms): 151 to 1,306 s each on 16 vCPUs (AMD EPYC, Intel Xeon).", "a film's r²SCAN+rVV10 relaxation in VASP, with steps from PET-MAD (60 atoms): 602 s on 16 vCPUs (AMD EPYC).", "a film's r²SCAN+rVV10 relaxation in VASP, with steps from PET-MAD, 4 runs (90 atoms): 738 to 1,015 s each on 32 vCPUs (AMD EPYC).", "relaxations with the learned potential PET-MAD, 4 runs (60 to 90 atoms): 43 to 85 s each on 8 vCPUs (AMD EPYC, Intel Xeon).", "a film's single points in VASP, in r²SCAN+rVV10, r²SCAN, PBEsol and the LDA, with Bader's charges by critic2 (90 atoms): 1,103 s on 32 vCPUs (AMD EPYC).", "a film's one-shot HSE06 single point in VASP, after one in r²SCAN+rVV10 (90 atoms): 1,247 s on 32 vCPUs (AMD EPYC).", "a crystal's single points in VASP, in r²SCAN+rVV10, r²SCAN, PBEsol and the LDA, with Bader's charges by critic2 (12 atoms): 253 s on 8 vCPUs (AMD EPYC).", "a crystal's one-shot HSE06 single point in VASP, after one in r²SCAN+rVV10, 2 runs (12 atoms): 197 to 276 s each on 8 vCPUs (AMD EPYC).", "a crystal's single points in VASP, in r²SCAN+rVV10, r²SCAN, PBEsol and the LDA, with Bader's charges by critic2 (12 atoms): 179 s on 16 vCPUs (AMD EPYC).", "a film's single points in VASP, in r²SCAN+rVV10, r²SCAN, PBEsol and the LDA, with Bader's charges by critic2 (60 atoms): 1,135 s on 16 vCPUs (AMD EPYC).", "a film's one-shot HSE06 single point in VASP, after one in r²SCAN+rVV10 (60 atoms): 1,290 s on 16 vCPUs (AMD EPYC).", "a molecule's r²SCAN+rVV10 relaxation in VASP, and its single points in the other functionals (3 atoms): 457 s on 16 vCPUs (AMD EPYC)."]}